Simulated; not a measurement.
{"formula": "TaPdAu4", "space_group": "C2/m", "property": "electric field gradients and quadrupole couplings", "method": {"name": "r²SCAN", "program": "our DFT code", "known_error": "These runs use's own PAW data, which differ from the ground state's."}, "notes": ["The gradients are for atoms at rest. Vzz is the tensor's principal value of largest size. A coupling is the size of eQVzz/h, for the isotope's tabulated quadrupole moment Q (Stone, IAEA, INDC(NDS)-0833, 2021). A site's number counts its element's sites in the structure's order.", "Spin–orbit coupling is left out, which can move the gradients at and beside Ta and Au. In our tests it moved some heavy elements' by next to nothing, and Bi's in Bi₂Se₃ by over half."], "caution": "Some of these results are doubtful; see the notes after them.", "values": {"sites": {"Ta": {"Vzz_1e21_V_per_m2": -8.12, "asymmetry": 0.94, "isotope": "181Ta", "quadrupole_coupling_size_MHz": 622, "highest_NQR_line_MHz": 121}, "Pd": {"Vzz_1e21_V_per_m2": 5.71, "asymmetry": 0.74, "isotope": "105Pd", "quadrupole_coupling_size_MHz": 91.2, "highest_NQR_line_MHz": 25.2}, "Au1": {"Vzz_1e21_V_per_m2": 3.72, "asymmetry": 0.92, "Vzz_axis": "towards a neighbouring Au", "isotope": "197Au", "quadrupole_coupling_size_MHz": 49.2, "highest_NQR_line_MHz": 27.8}, "Au2": {"Vzz_1e21_V_per_m2": 9.69, "asymmetry": 0.08, "Vzz_axis": "at 90° to its shortest bond (to Au)", "isotope": "197Au", "quadrupole_coupling_size_MHz": 128, "highest_NQR_line_MHz": 64.1}}}, "structure": {"cell": {"a": 4.934, "b": 8.571, "c": 4.974, "beta": 106.11}, "sites": [["Ta", "2a", 0, 0, 0], ["Pd", "2d", 0, 0.5, 0.5], ["Au", "4g", 0, 0.3338, 0], ["Au", "4h", 0, 0.1613, 0.5]], "relaxed_in": "r²SCAN", "starting_structure": "a calculated one from the Alexandria database"}, "ground_state": {"method": "r²SCAN", "program": "our DFT code", "energy_above_hull_meV_per_atom": 78, "magnetic_order": "none"}, "notes_on_the_results": {"notes": ["By Löwdin's projections in our DFT code, Au1's d orbitals hold 9.59 electrons, and dxy + dx²−y² − (dxz + dyz)/2 − dz² is −0.03, with z along the axis of Vzz; Au2's d orbitals hold 9.65 electrons, and dxy + dx²−y² − (dxz + dyz)/2 − dz² is +0.09, with z along the axis of Vzz. These counts move charge from anions to cations, so they compare only between sites with like neighbours, and to about 0.03 electron. A positive imbalance makes Vzz more positive, but uneven p orbitals, which aren't counted, often outweigh it.", "The gradient at Pd is what is left of large parts that cancel. In our repeats of gradients over 0.3 × 10²¹ V/m² that passed our other checks, our DFT code's and VASP's sizes differed by over a quarter at 3 of 36 sites of Pd.", "The gradient at Au1 and Au2 is less sure than the known error says. Those of linear gold(I) were 11 to 38% too small, and those of square-planar gold(III) up to 1.9 mm/s off, most of all where the measured one is near zero.", "At Ta and Pd, a coarser mesh of k-points may change the gradient by up to a quarter, or by 0.04 × 10²¹ V/m² where it is small.", "Where the asymmetry is near 1, Vzz's sign and axis say little."]}, "run_times": {"this_property": ["Our DFT code, r²SCAN single point with electric field gradients (6 atoms, 4,624 k-points): 57 s on 16 vCPUs (Intel Xeon).", "Our DFT code, r²SCAN single point with electric field gradients on a coarser k-mesh as a check (6 atoms, 13×13×13 k-mesh): 2.6 min on 4 vCPUs (Intel Xeon).", "Our DFT code, r²SCAN single point (6 atoms, 840 k-points): 50 s on 4 vCPUs (Intel Xeon).", "Together these used 29 vCPU-minutes."]}}